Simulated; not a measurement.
{"formula": "YMgAu2Al2", "space_group": "P-3m1", "property": "relaxed structure and formation energy", "method": {"name": "r²SCAN", "program": "our DFT code", "known_error": "On alloys and other crystals with few anions or none in our tests, it missed measured formation enthalpies by 0.05 eV per atom and volumes by 1.5% on average. Its competing phases and elements may have used any of our builds. Put on one zero, their energies agreed within 0.13 meV per atom in nine of ten, but about one magnetic run in fifty ended in another state."}, "notes": ["A learned potential took the relaxation's first steps, and DFT finished it. No distortion of lower symmetry was looked for, except any that an order of spins or orbitals brings, so the crystal may be unstable against one.", "The values with spin–orbit coupling rest on a further run, with no atom moved. All the others leave it out. In our tests on six compounds, our DFT code and VASP differed by 0.01 eV per atom on average in the coupling's effect on the formation energy.", "The hull is built from a list of measured and predicted phases of these elements, in the same method. Most of those were relaxed by a learned potential and then loosely by DFT, which in a few left the potential's cell as it was.", "In our tests the cohesive energies of 22 transition metals missed by 0.4 eV per atom on average, and a compound carries its elements' errors in proportion.", "The states at the Fermi level are averaged over about 0.1 eV.", "The formation energy is relative to hcp Y (ferromagnetic in r²SCAN, unlike the real metal; the moments lower that metal by about 40 meV per Y atom), hcp Mg, fcc Au and fcc Al.", "Our list of phases has no other structure of this formula, so none was compared."], "structure": {"cell": {"a": 4.424, "c": 6.861}, "sites": [["Y", "1a", 0, 0, 0], ["Mg", "1b", 0, 0, 0.5], ["Au", "2d", "1/3", "2/3", 0.2804], ["Al", "2d", "1/3", "2/3", 0.7038]], "relaxed_in": "r²SCAN", "before_relaxation": {"source": "a calculated one from the Alexandria database", "space_group": "P-3m1", "cell": {"a": 4.457, "c": 6.889}, "sites": [["Y", "1a", 0, 0, 0], ["Mg", "1b", 0, 0, 0.5], ["Au", "2d", "1/3", "2/3", 0.2794], ["Al", "2d", "1/3", "2/3", 0.7109]]}}, "values": {"formation_energy_eV_per_atom": -0.693, "energy_above_hull_meV_per_atom": 21, "cohesive_energy_eV_per_atom": 4.0, "band_gap_eV": 0.0, "states_at_fermi_level_per_eV_per_atom": 0.45, "unenhanced_sommerfeld_coefficient_mJ_per_K2_per_mol_of_atoms": 1.06, "density_g_per_cm3": 8.01, "volume_Å3_per_atom": 19.39, "magnetic_order": "none", "formation_energy_with_spin_orbit_eV_per_atom": -0.726, "band_gap_with_spin_orbit_eV": 0.0, "states_at_fermi_level_with_spin_orbit_per_eV_per_atom": 0.45, "dimensions_of_bonding": 3, "is_polar": false, "nearest_neighbours_Å": {"Au–Al": 2.56, "Mg–Al": 2.91, "Y–Au": 3.2}, "neighbours": {"Y": "6 Au at 3.20 Å, 6 Al at 3.26 Å and 2 Mg at 3.43 Å", "Mg": "6 Al at 2.91 Å, 6 Au at 2.97 Å and 2 Y at 3.43 Å", "Au": "4 Al (3 at 2.56 and 1 at 2.91 Å), 3 Mg at 2.97 Å and 3 Y at 3.20 Å", "Al": "4 Au (3 at 2.56 and 1 at 2.91 Å), 3 Mg at 2.91 Å and 3 Y at 3.26 Å"}, "shortest_distances_of_other_pairs_Å": {"Al–Al": 3.79, "Au–Au": 3.95}, "lowest_mixture_of_other_formulas": [{"formula": "Y3Au4Al7", "space_group": "C2/m", "share_of_atoms": 0.583, "formation_energy_eV_per_atom": -0.75, "structure_is_from": "Alexandria"}, {"formula": "Mg5Au3", "space_group": "I4/mcm", "share_of_atoms": 0.167, "formation_energy_eV_per_atom": -0.542, "structure_is_from": "Alexandria"}, {"formula": "MgAu", "space_group": "Pm-3m", "share_of_atoms": 0.125, "formation_energy_eV_per_atom": -0.61, "structure_is_from": "the Materials Project"}, {"formula": "YAuAl", "space_group": "Pnma", "share_of_atoms": 0.125, "formation_energy_eV_per_atom": -0.885, "structure_is_from": "the Materials Project"}], "energy_above_that_mixture_meV_per_atom": 21}, "notes_on_the_results": {"notes": ["No lower state came from starting with parallel or opposed spins."]}, "run_times": {"relaxation_and_ground_state": ["The learned potential PET-MAD, first guess at the structure, which DFT may not use (6 atoms): 13 s on 4 vCPUs (AMD EPYC).", "Our DFT code, r²SCAN single point, 9 runs: from 5 s (6 atoms, 320 k-points, light settings) to 13 s (12 atoms, 192 k-points, spin-polarised, light settings) on 4 vCPUs, summing to 73 s.", "Our DFT code, r²SCAN single point, 2 runs (12 atoms, spin-polarised, light settings): 10 s (160 k-points) and 11 s (256 k-points) on 16 vCPUs (AMD EPYC).", "Our DFT code, r²SCAN relaxation (6 atoms, 450 k-points, 6 steps): 15 s on 4 vCPUs (AMD EPYC).", "Our DFT code, r²SCAN single point with band energies (6 atoms, 450 k-points, bands at 254 k-points): 12 s on 4 vCPUs (AMD EPYC).", "Our DFT code, r²SCAN single point with density of states (6 atoms, 240 k-points, 1,920-point k-mesh for the density of states): 9 s on 4 vCPUs (AMD EPYC).", "Our DFT code, r²SCAN+SOC single point with density of states (6 atoms, 240 k-points, 1,920-point k-mesh for the density of states): 13 s on 16 vCPUs (AMD EPYC).", "Together these used 17 vCPU-minutes."]}}